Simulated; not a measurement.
{"formula": "Fe4PdPt5", "space_group": "P4/mmm", "property": "magnetic moments under pressure", "method": {"name": "r²SCAN, from cells of slightly less and more volume with the shape and atoms relaxed, at 0 K", "program": "dft", "known_error": "In our tests of r²SCAN on three strongly magnetic metals, the net moment's fall with pressure was within 12% of the measured one in two of them, but three times too small in YFe₂, and in 29 crystals whose d ln m/d ln V was 1 or more, another meta-GGA found no magnetic order in half, and typically differed by a factor of two in the rest."}, "notes": ["The values leave out spin–orbit coupling.", "The remaining notes are on the crystal's structure and ground state.", "r²SCAN puts the magnetic metals Cr, Fe and Co too low in energy beside many of their compounds, so one that has been made can seem unstable, most of all where that element is among its competing phases.", "r²SCAN can give a metal moments that are too large, or that the real one lacks, and can choose the wrong order."], "caution": "The crystal's structure or ground state is in some doubt; see the notes after the results.", "values": {"log_moment_slope_with_log_volume": 0.42, "hydrostatic_bulk_modulus_GPa": 216}, "structure": {"cell": {"a": 2.736, "c": 18.906}, "sites": [["Fe", "2g", 0, 0, 0.2045], ["Fe", "2g", 0, 0, 0.4017], ["Pd", "1a", 0, 0, 0], ["Pt", "1d", 0.5, 0.5, 0.5], ["Pt", "2h", 0.5, 0.5, 0.1092], ["Pt", "2h", 0.5, 0.5, 0.3035]], "relaxed_in": "r²SCAN", "starting_structure": "a calculated one from the Alexandria database"}, "ground_state": {"method": "r²SCAN", "program": "dft", "energy_above_hull_meV_per_atom": 3, "magnetic_order": "antiferromagnetic", "kind_of_order_is_decided_in_this_method": false}, "notes_on_the_results": {"notes": ["With 2% less and more volume (steps of 0.02 in ln V), and the shape and atoms relaxed, in the same magnetic order, the pressure changes by +4.55 and −4.10 GPa, which is a bulk modulus of 216 GPa. Each 1% of volume changes a by 0.33% and c by 0.35%.", "The integral of the spin density's size, which is 1.59 μB per atom, changes by −0.84% when squeezed and by +0.83% when stretched, so d ln m/d ln V is 0.42.", "The remaining notes are on the crystal's structure and ground state.", "The magnetic order is undecided, since the lowest states are too close to rank with confidence."]}, "run_times": {"this_property": ["r²SCAN relaxation in a fixed cell, 7 runs (20 atoms, 324 k-points, spin-polarised): from 33 s to 1.8 min (both of those: 1 step) on 16 vCPUs, summing to 7.8 min."]}}